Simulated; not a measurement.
{"property": "binding energies and charge levels of a defect pair", "host": "monoclinic HfO₂", "formula": "HfO2", "space_group": "P2_1/c", "defect": "Al on a site of Hf next to In on a site of Hf", "symbol": "Al_Hf–In_Hf", "method": "The defects' values and the gaps are calculated by DFT, and not measured. The main ones are the hybrid HSE06's, with PBE0's and r²SCAN's beside them where those were obtained. The program is the DFT code, a plane-wave PAW code, at 420 eV, with one mean-value k-point in each supercell. In every functional the cell is held at r²SCAN's lattice, and the host's sites and the distances between them are r²SCAN's. At each charge r²SCAN relaxed many starts in the small cell (sites, bonds made or broken, spins and random moves), and the best of those in the main cell. HSE06 then relaxed the best few at the charges that might be stable, with further starts where a carrier might settle on one atom. PBE0, whose gap is wider, relaxed HSE06's lowest states again. Charged cells have Kumagai and Oba's correction (Phys. Rev. B 89, 195205), by our own code, with the static permittivity. Band edges are the perfect crystal's in the same functional, a hybrid's from a coarse mesh plus r²SCAN's change to a fine one, and they aren't shifted to the measured gap. As a check of the size, r²SCAN's lowest structures were relaxed again in the large cell. There is no spin–orbit coupling, dispersion term or vibrational energy. Each run's spin is collinear and fixed. Open shells with no net spin were tried only on dangling bonds in a covalent crystal, or where some moments had turned over by themselves. Holes on separate anions were mostly tried only with parallel spins, so their net spin is undecided.", "known_error": "Against 60 measured levels of pairs, most of them in Si and none a deep one in an oxide, this method's HSE06 missed by 0.09 eV on average and by at most 0.42, so close levels or spins may be in the wrong order, and 14 of the 60 came out metastable or at or beyond a band's edge. Against 18 measured binding energies HSE06 missed by 0.21 eV on average and by at most 0.74, nearly always binding too strongly. Other functionals' values weren't checked against measurements. Levels in wide-gap oxides and nitrides are probably less sure, since they move with the share of exact exchange. The large cell moved about 95% of r²SCAN's levels and bindings by 0.09 eV or less, though it tends to move a layered host's further. Searching 61 defects again, with three times the random moves, found a lower state in HSE06 for 5 of them, by 0.2 to 0.5 eV, and at 7 of 183 stable charges.", "definitions": "The two parts are nearest neighbours of their kinds of site, and an interstitial lies beside its partner or on an atom beside it. A binding energy is the separate parts' energy less the pair's, so it's positive where they attract. At a fixed charge the parts share it in the cheapest way that their counted states allow, which may leave a hole (h⁺) or an electron (e⁻) to the crystal. At a given Fermi level each has its own stable charge, and electrons come and go at that level. A neutral defect is the lowest of its neutral state and its charged ones with their carriers given to the crystal, at the band's edge or self-trapped. Each charge has the lowest sites, shape and spin that were found for it, so a level may join states on unlike sites. Levels are thermodynamic. Stable charges, structures and unlabelled values are HSE06's. A level at or just beyond an edge is of a localised state, and may lie inside the real gap, above all where HSE06's is too narrow. Another functional's values are for the same charges, from its own valence band, and may lie outside its own gap. They're left out where no such state was obtained in it, or its lowest isn't counted. A state isn't counted if a carrier has over 30% of its weight spread on the far half of the atoms, so shallow, hydrogen-like levels are missing, and such a donor or acceptor shows as charged across the gap. Nor is one in which the host breaks down at an extreme charge, by joining its anions with more holes than the parts bring or by further atoms leaving their sites, though most that have a milder charge's shape do count, as do most pairs with v_O at +2. Such states weren't searched in full. A state's energy is its cell's less the perfect cell's, with its electrons exchanged at the valence band's top and no reservoir for its atoms. Its nearest atoms are in Å from its middle. An atom's moment is the spin in its share of the cell, which can be a neighbour's dangling bond's. A small v is a vacancy.", "notes_with_values_in_HSE06_unless_they_name_another_method": ["Some of these results are doubtful; see the notes after them."], "band_gap_eV": {"HSE06": 5.69, "PBE0": 6.45, "r2SCAN": 4.59}, "binding_energies": {"at_fixed_charge": [{"reaction": "Al_Hf(+1) + In_Hf(0) → Al_Hf–In_Hf(+1)", "doubt": "Undecided, since in HSE06 it would move by -1.0 eV with the rearranged states that aren't counted.", "binding_eV": {"HSE06": 1.65}}, {"reaction": "Al_Hf(0) + In_Hf(0) → Al_Hf–In_Hf(0)", "doubt": "Undecided, since in HSE06 it would move by -0.9 eV with the rearranged states that aren't counted.", "binding_eV": {"HSE06": 1.75, "PBE0": 1.75, "r2SCAN": 1.18, "r2SCAN_in_the_large_cell": 1.2}}, {"reaction": "Al_Hf(-1) + In_Hf(-1) → Al_Hf–In_Hf(-2)", "binding_eV": {"HSE06": 0.02, "PBE0": 0.02, "r2SCAN": 0.02, "r2SCAN_in_the_large_cell": -0.01}}], "by_fermi_level_in_HSE06": [{"fermi_level": "the host's own trapped hole's", "reaction": "Al_Hf(+1) + In_Hf(+1) + e⁻ → Al_Hf–In_Hf(+1)", "doubt": "Undecided, since in HSE06 it would move by -1.3 eV with the rearranged states that aren't counted.", "binding_eV": {"HSE06": 1.41}}, {"fermi_level": "mid-gap", "reaction": "Al_Hf(-1) + In_Hf(-1) → Al_Hf–In_Hf(-2)", "binding_eV": {"HSE06": 0.02}}, {"fermi_level": "the conduction band's bottom", "reaction": "Al_Hf(-1) + In_Hf(-1) → Al_Hf–In_Hf(-2)", "binding_eV": {"HSE06": 0.02}}], "between_neutral_defects_in_HSE06": {"binding_eV": {"HSE06": 1.75}, "with_their_carriers_in_the_crystal": []}, "further_apart_in_r2SCAN": {"charge": -2, "about": "Some pairings beyond nearest neighbours, on the nearest pair's kinds of site, each relaxed once at its spin, with no search. A negative energy means that it's bound more strongly.", "pairings": [{"sites_apart_Å": 4.54, "energy_above_the_nearest_pair_eV": {"r2SCAN": 0.15}}]}}, "stable_charges_in_HSE06": [1, 0, -2], "charge_transition_levels": [{"transition": "(+1/0)", "above_valence_band_eV": {"HSE06": 0.38, "r2SCAN": -0.42, "r2SCAN_in_the_large_cell": -0.42}, "below_conduction_band_in_HSE06_eV": 5.31}, {"transition": "(0/-2)", "above_valence_band_eV": {"HSE06": 1.57, "PBE0": 1.95, "r2SCAN": 0.72, "r2SCAN_in_the_large_cell": 0.74}, "below_conduction_band_in_HSE06_eV": 4.12}], "levels_of_metastable_charges_between": [{"transition": "(0/-1)", "above_valence_band_eV": {"HSE06": 1.89, "r2SCAN": 0.85}, "below_conduction_band_in_HSE06_eV": 3.8}, {"transition": "(-1/-2)", "above_valence_band_eV": {"HSE06": 1.26, "r2SCAN": 0.59}, "below_conduction_band_in_HSE06_eV": 4.43}], "parts_alone": {"Al_Hf": {"stable_charges_in_HSE06": [1, 0, -1], "charge_transition_levels": [{"transition": "(+1/0)", "above_valence_band_eV": {"HSE06": 0.48, "PBE0": 0.86}, "below_conduction_band_in_HSE06_eV": 5.21}, {"transition": "(0/-1)", "above_valence_band_eV": {"HSE06": 0.84, "PBE0": 1.22, "r2SCAN": 0.19, "r2SCAN_in_the_large_cell": 0.19}, "below_conduction_band_in_HSE06_eV": 4.85}]}, "In_Hf": {"stable_charges_in_HSE06": [1, 0, -1], "charge_transition_levels": [{"transition": "(+1/0)", "above_valence_band_eV": {"HSE06": 0.35, "PBE0": 0.73}, "below_conduction_band_in_HSE06_eV": 5.34}, {"transition": "(0/-1)", "above_valence_band_eV": {"HSE06": 0.57, "PBE0": 0.95, "r2SCAN": 0.09, "r2SCAN_in_the_large_cell": 0.07}, "below_conduction_band_in_HSE06_eV": 5.11}]}}, "states": [{"method": "HSE06", "charge": 1, "stable_for_fermi_levels_eV": [0.0, 0.38], "net_spin_μB": 1, "structure": "One O lies between the sites, with 1 O at 1.45 Å, 1 Al at 1.89 Å and 2 Hf at 2.18 to 2.84 Å. One Al lies 0.48 Å from a 7-fold site of Hf, with 5 O at 1.78 to 1.98 Å. One In lies on a 7-fold site of Hf, with 6 O at 2.09 to 2.24 Å. A 3-fold site of O is empty, 1.16 Å from the O, 2.42 Å from the Al and 2.19 Å from the In. Its largest moments, in μB, are 0.74 on O.", "energy_eV": {"HSE06": 25315.884}, "of_which_Kumagai_Oba_correction_eV": -0.219, "nearest_atoms": ["O -1.00 -0.09 -0.45", "Al -1.05 -1.60 0.69", "In 1.97 1.37 0.02", "O -2.22 -0.03 -1.23", "O 0.60 -2.28 0.71", "O -2.15 -2.72 1.65", "O -0.41 -0.57 2.16", "O -1.77 -2.58 -0.88", "O 2.46 -0.09 1.43", "O 0.98 2.09 -1.70", "O 3.44 2.57 -1.01", "O 0.45 2.66 0.88", "O 2.90 -0.18 -1.20", "Hf -0.66 1.06 -2.27", "O 2.95 2.51 1.69", "O -2.82 -0.04 1.49", "O 0.53 -0.46 -2.87", "O -1.76 2.54 -0.96", "Hf -3.34 1.42 0.09"], "next_state_found": {"method": "HSE06", "higher_by_eV": {"HSE06": 0.18}, "net_spin_μB": 1, "structure": "One Al lies 0.37 Å from a 7-fold site of Hf, with 6 O at 1.86 to 2.00 Å. One In lies on a 7-fold site of Hf, with 6 O at 2.08 to 2.29 Å. Those two atoms are 3.63 Å apart. Of the host's other atoms, these have drawn together: O–O from 2.79 to 1.41 Å. Its largest moments, in μB, are 0.65 on O and 0.28 on O."}}, {"method": "HSE06", "charge": 0, "stable_for_fermi_levels_eV": [0.38, 1.57], "net_spin_μB": 0, "structure": "One O lies between the sites, with 1 O at 1.45 Å, 1 Al at 1.89 Å and 2 Hf at 2.19 to 2.84 Å. One Al lies 0.48 Å from a 7-fold site of Hf, with 5 O at 1.79 to 1.99 Å. One In lies on a 7-fold site of Hf, with 6 O at 2.08 to 2.27 Å. A 3-fold site of O is empty, 1.16 Å from the O, 2.42 Å from the Al and 2.16 Å from the In.", "energy_eV": {"HSE06": 25316.26}, "of_which_Kumagai_Oba_correction_eV": 0, "nearest_atoms": ["O -0.97 -0.12 -0.46", "Al -1.04 -1.61 0.69", "In 1.92 1.42 0.03", "O -2.21 -0.05 -1.22", "O 0.61 -2.29 0.71", "O -2.13 -2.74 1.66", "O -0.39 -0.58 2.17", "O -1.76 -2.60 -0.88", "O 0.60 2.84 0.78", "O 2.46 -0.08 1.43", "O 1.04 2.00 -1.84", "O 3.45 2.56 -1.01", "Hf -0.64 1.04 -2.29", "O 2.91 -0.19 -1.19", "O 3.01 2.49 1.71", "O -2.79 -0.07 1.48", "O -1.72 2.50 -0.97", "O 0.53 -0.52 -2.87", "Hf -3.30 1.40 0.09"], "next_state_found": {"method": "HSE06", "higher_by_eV": {"HSE06": 0.52}, "net_spin_μB": 0, "structure": "One Al lies 0.34 Å from a 7-fold site of Hf, with 6 O at 1.86 to 2.28 Å. One In lies on a 7-fold site of Hf, with 6 O at 2.08 to 2.31 Å. Those two atoms are 3.79 Å apart. Of the host's other atoms, these have drawn together: O–O from 2.79 to 1.46 Å."}}, {"method": "HSE06", "charge": -1, "stable_for_fermi_levels_eV": null, "net_spin_μB": 1, "structure": "One Al lies 0.35 Å from a 7-fold site of Hf, with 6 O at 1.84 to 2.18 Å. One In lies on a 7-fold site of Hf, with 7 O at 2.08 to 2.66 Å. Those two atoms are 4.05 Å apart. Its largest moments, in μB, are 0.60 on O and 0.36 on O.", "energy_eV": {"HSE06": 25318.146}, "of_which_Kumagai_Oba_correction_eV": 0.4}, {"method": "HSE06", "charge": -2, "stable_for_fermi_levels_eV": [1.57, 5.69], "net_spin_μB": 0, "structure": "One Al lies on a 7-fold site of Hf, with 6 O at 1.85 to 2.12 Å. One In lies on a 7-fold site of Hf, with 7 O at 2.10 to 2.55 Å. Those two atoms are 3.68 Å apart.", "energy_eV": {"HSE06": 25319.402}, "of_which_Kumagai_Oba_correction_eV": 0.973, "nearest_atoms": ["Al -1.29 -1.27 0.32", "In 1.29 1.27 -0.32", "O 0.26 -2.27 0.45", "O -0.51 0.15 -0.61", "O -0.68 -0.55 2.00", "O -2.07 -2.46 -1.20", "O -2.44 -2.69 1.33", "O 0.29 2.95 0.46", "O -2.92 -0.12 1.03", "O 2.15 -0.05 1.14", "O 0.66 2.08 -2.22", "O 2.58 -0.17 -1.52", "O 3.06 2.55 -1.31", "O 2.67 2.54 1.42", "O -2.79 0.07 -1.73"], "next_state_found": {"method": "HSE06", "higher_by_eV": {"HSE06": 0.06}, "net_spin_μB": 0, "structure": "One In lies on a 7-fold site of Hf, with 7 O at 2.08 to 2.48 Å. One Al lies on a 7-fold site of Hf, with 6 O at 1.86 to 2.16 Å. Those two atoms are 3.99 Å apart."}}, {"method": "HSE06", "charge": -3, "stable_for_fermi_levels_eV": null, "net_spin_μB": 1, "structure": "One Al lies on a 7-fold site of Hf, with 6 O at 1.87 to 2.22 Å. One In lies on a 7-fold site of Hf, with 7 O at 2.12 to 2.70 Å. Those two atoms are 4.03 Å apart. Its largest moments, in μB, are 0.42 on In.", "energy_eV": {"HSE06": 25325.432}, "of_which_Kumagai_Oba_correction_eV": 1.704}, {"method": "HSE06", "charge": -4, "stable_for_fermi_levels_eV": null, "net_spin_μB": 0, "structure": "One Al lies on a 7-fold site of Hf, with 6 O at 1.82 to 2.21 Å. One In lies on a 7-fold site of Hf, with 7 O at 2.19 to 2.81 Å. Those two atoms are 3.95 Å apart.", "energy_eV": {"HSE06": 25330.967}, "of_which_Kumagai_Oba_correction_eV": 2.618}, {"method": "HSE06", "charge": -5, "stable_for_fermi_levels_eV": null, "net_spin_μB": 1, "structure": "One Al lies on a 7-fold site of Hf, with 6 O at 1.82 to 2.12 Å. One In lies on a 7-fold site of Hf, with 7 O at 2.18 to 2.78 Å. Those two atoms are 3.91 Å apart. Its largest moments, in μB, are 0.29 on Hf and 0.24 on Hf.", "energy_eV": {"HSE06": 25337.213}, "of_which_Kumagai_Oba_correction_eV": 3.657}, {"method": "HSE06", "charge": -6, "stable_for_fermi_levels_eV": null, "net_spin_μB": 0, "structure": "One Al lies on a 7-fold site of Hf, with 6 O at 1.82 to 2.11 Å. One In lies on a 7-fold site of Hf, with 7 O at 2.18 to 2.81 Å. Those two atoms are 3.88 Å apart.", "energy_eV": {"HSE06": 25343.642}, "of_which_Kumagai_Oba_correction_eV": 4.852}], "search": {"charges_tried": [-6, -5, -4, -3, -2, -1, 0, 1, 2], "r2SCAN_relaxations_in_the_small_cell": 577, "r2SCAN_relaxations_in_the_main_cell": 62, "HSE06_relaxations": 46}, "host_crystal": {"lattice": "relaxed in r²SCAN", "primitive_cell_Å": ["5.1140 0.0000 -0.0063", "0.0000 5.1815 0.0000", "-0.8642 0.0000 5.2243"], "atoms_Å": ["Hf 0.8923 0.2168 1.5230", "Hf 3.3574 4.9648 3.6950", "Hf 3.7896 2.8075 1.0828", "Hf 0.4602 2.3740 4.1351", "O -0.1845 3.8465 2.7241", "O 4.4343 1.3350 2.4938", "O 4.0022 1.2557 5.1060", "O 0.2476 3.9258 0.1120", "O 1.6318 0.8613 3.4243", "O 2.6180 4.3202 1.7937", "O 2.1859 3.4521 4.4058", "O 2.0639 1.7294 0.8121"], "static_permittivity_in_r2SCAN_xx_yy_zz": [19.8, 18.3, 15.0], "supercells": {"small": {"atoms": 96, "nearest_image_Å": 10.6}, "main": {"atoms": 144, "nearest_image_Å": 12.4, "matrix": [[-1, 2, -1], [1, 2, 1], [2, -1, -1]], "k_point": [0.23, -0.23, -0.208]}, "large": {"atoms": 288, "nearest_image_Å": 15.9}}}, "notes_on_the_results": {"notes_with_values_in_HSE06_unless_they_name_another_method": ["Al_Hf–In_Hf(+1) has more of the host's atoms off their sites than at -2, so its further carriers may be held by the rearranged host as much as by the defect.", "Al_Hf–In_Hf(+1) wasn't searched in full, and its shape wasn't carried to further charges.", "Al_Hf–In_Hf(0) has more of the host's atoms off their sites than at -2, so its further carriers may be held by the rearranged host as much as by the defect.", "Al_Hf–In_Hf(+2) has a state in which atoms of the host have joined or left their sites to take the further holes, which isn't counted. It would lie under the less positive charges for a Fermi level below 0.68 eV.", "Al_Hf(+1) has a state in which atoms of the host have joined or left their sites to take the further holes, which isn't counted. It would lie under the less positive charges for a Fermi level below 1.15 eV. The state that is given lies 0.98 eV above it.", "Al_Hf(+2) has a state in which atoms of the host have joined or left their sites to take the further holes, which isn't counted. It would lie under the less positive charges for a Fermi level below 0.94 eV.", "In_Hf(+1) has a state in which atoms of the host have joined or left their sites to take the further holes, which isn't counted. It would lie under the less positive charges for a Fermi level below 0.79 eV. The state that is given lies 0.66 eV above it.", "In_Hf(+2) has a state in which atoms of the host have joined or left their sites to take the further holes, which isn't counted. It would lie under the less positive charges for a Fermi level below 0.59 eV.", "In HSE06 the host traps a hole by itself, 0.10 eV from the band's edge, so a further one that a defect holds no more than 0.05 eV deeper isn't counted."]}, "run_times": ["search of many r²SCAN relaxations, four at a time, in the small cell, 11 runs (96 atoms): 1,568 to 5,181 s each on 16 vCPUs (AMD EPYC).", "r²SCAN relaxation, in the main cell, 64 runs: 79 to 810 s each on 8 vCPUs (AMD EPYC, Intel Xeon).", "HSE06 band edges, in the primitive cell (12 atoms): 17 s on 32 vCPUs (AMD EPYC).", "r²SCAN band edges, in the primitive cell, 2 runs (12 atoms): 8 to 42 s each on 32 vCPUs (AMD EPYC).", "HSE06 relaxation, in the main cell, 47 runs: 7 to 37 s each on one H100.", "r²SCAN relaxation, in the large cell: 94 s on 32 vCPUs (AMD EPYC).", "r²SCAN relaxation, in the large cell, 5 runs: 7 to 15 s each on one H100.", "PBE0 relaxation, in the main cell, 6 runs: 6 to 20 s each on one H100.", "PBE0 band edges, in the primitive cell (12 atoms): 15 s on 32 vCPUs (AMD EPYC)."]}